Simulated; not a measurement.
{"formula": "Rb2LaCeS4", "space_group": "P2/m", "property": "magnetic ordering temperature, exchange couplings and magnons", "method": {"name": "r²SCAN+rVV10 fit to collinear orders' energies, with a classical Monte Carlo", "program": "The DFT code and UppASD 6.0.2", "known_error": "Our tests had too few crystals with such spins to give its error."}, "notes": ["These values belong to the calculated collinear order, which may well not be the real one, and another order would have others.", "The couplings are from the energies of collinear orders, with the relaxed crystal held. 16 runs were made, in cells of up to 32 atoms. The k-meshes have 20 to 48 points.", "The Curie–Weiss temperature is much rougher than an ordering temperature, and can have the wrong sign where couplings compete.", "With the same couplings, quantum spins S would have mean-field and Curie–Weiss temperatures (S + 1)/S times as large as these classical ones.", "The remaining notes are on the crystal's structure and ground state.", "r²SCAN leaves the 4f electron of trivalent Ce at the Fermi level, which can make an insulator a metal. A partly filled 4f shell has several states in r²SCAN, and a calculation can end in one that is up to 0.1 eV per atom above the lowest.", "r²SCAN+rVV10 can choose the wrong magnetic order, or give one to a crystal that really has none."], "caution": "Some of these results are doubtful; see the notes after them.", "values": {"curie_temperature_K": null}, "structure": {"cell": {"a": 7.394, "b": 4.271, "c": 7.984, "beta": 108}, "sites": [["Rb", "1a", 0, 0, 0], ["Rb", "1e", 0.5, 0.5, 0], ["La", "1f", 0, 0.5, 0.5], ["Ce", "1g", 0.5, 0, 0.5], ["S", "2m", 0.236, 0, 0.7006], ["S", "2n", 0.2692, 0.5, 0.3003]], "relaxed_in": "r²SCAN+rVV10", "starting_structure": "a calculated one from the Alexandria database"}, "ground_state": {"method": "r²SCAN+rVV10", "program": "dft", "energy_above_hull_meV_per_atom": 0, "magnetic_order": "ferromagnetic", "kind_of_order_is_decided_in_this_method": false}, "notes_on_the_results": {"notes": ["Because of the f moments of Ce, none of the figures below is given as a value.", "They are fitted to E = −Σ J e·e over pairs of unit vectors, so a positive J favours parallel spins. There are 5 couplings, out to 8.5 Å, which take in those of longer bonds. Of the couplings, 1 is too small to tell from none, and taken as none. The fit misses the energies by 0.00 meV per spin, where those energies span 0.19 meV per spin. The spins are Ce 1.0 μB, by the orders' net moments. Spin–orbit coupling is left out, and the functional describes the f moments of Ce badly, so what follows may be far from the truth. One of the orders lies 0.11 meV per spin below the calculated order.", "The chief couplings in meV, each with the first atom's number of such neighbours: Ce–Ce −0.04 (2 at 4.27 Å), +0.06 (2 at 7.39 Å), −0.01 (6 at 8.54 Å).", "All of one atom's couplings add up to: Ce −0.02 meV.", "Cooled in UppASD, the model ends in a spiral or canted state, 0.11 meV per spin below this order. In that state the Ce–Ce pairs at 4.27 Å that are parallel in this order have a mean cosine of −1.00, and the Ce–Ce pairs at 8.54 Å that are parallel in this order have a mean cosine of −0.33.", "In a classical Monte Carlo (UppASD) the cooled state orders at 0.27 K, against 0.78 K in mean field. That state isn't the collinear order that was calculated. In one direction its order has next to no stiffness, since its layers or chains are hardly coupled or since couplings cancel, and a lone layer or chain of such spins never quite orders. So the Monte Carlo's figure is only an estimate: the temperature at which the order spreads across the finite sample that was simulated, or across one of its layers. Whether and where the real crystal orders would depend on its anisotropy and on quantum fluctuations, which are left out. The Curie–Weiss temperature is −0.09 K for these classical spins.", "The remaining notes are on the crystal's structure and ground state.", "The magnetic order is undecided, since the lowest states are too close to rank with confidence.", "Beside the open 4f shell of trivalent Ce, the gap in r²SCAN+rVV10 usually opens at the 4f levels, and one of this size was typically a third of HSE06's in our tests."]}, "run_times": {"this_property": ["r²SCAN+rVV10 single point, 16 runs (spin-polarised): from 7 s (16 atoms, 48 k-points) to 29 s (32 atoms, 20 k-points) on 16 vCPUs, summing to 3.9 min.", "UppASD, classical Heisenberg Monte Carlo temperature scan with the model's ground state (1 spin and 5 couplings per cell, supercells of some thousands of spins): 39 s on 16 vCPUs (AMD EPYC).", "Together these used 72 vCPU-minutes."]}}